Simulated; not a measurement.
{"formula": "Mn4AuSiC2", "space_group": "P-6m2", "property": "magnetic ground state among collinear orders", "method": {"name": "r²SCAN", "program": "dft", "known_error": "On metals of V to Ni other than oxides and halides in our tests, it told rightly whether a magnet has a net moment or is an antiferromagnet in 82 of 96, made strong magnets' net moments 14% too large on average, and gave moments to 13 of 22 that have no magnetic order. Its competing phases and elements may have used any of our builds. Put on one zero, their energies agreed within 0.13 meV per atom in nine of ten, but about one magnetic run in fifty ended in another state."}, "notes": ["The moments are spins alone, and a site's is that within a sphere whose radius is about 0.4 of its atom's shortest bond.", "A label such as Mn1 counts that element's sites, in the structure's order.", "The values with spin–orbit coupling rest on a further run, with no atom moved and the spins started along c. All the others leave it out.", "Plain r²SCAN's moments in the antiferromagnetic metals that we tested were about right where the measured ones are large, but 1 to 2 μB too high where those are about 2 μB or less. Plain r²SCAN also gives moments, small or large, to many metals that have no magnetic order."], "caution": "Some of these results are doubtful; see the notes after them.", "structure": {"cell": {"a": 2.884, "c": 12.611}, "sites": [["Mn", "2g", 0, 0, 0.3495], ["Mn", "2h", "1/3", "2/3", 0.1764], ["Au", "1a", 0, 0, 0], ["Si", "1d", "1/3", "2/3", 0.5], ["C", "2i", "2/3", "1/3", 0.2605]], "relaxed_in": "r²SCAN", "starting_structure": "a calculated one from the Open Quantum Materials Database"}, "values": {"magnetic_order": "antiferromagnetic", "kind_of_order_is_decided_in_this_method": true, "net_moment_μB_per_formula_unit": 0.0, "site_moments_μB": {"Mn1": [2.28, -2.28], "Mn2": [2.58, -2.58], "Au": [0.07, -0.07], "C": [0.26, -0.26]}, "with_spin_orbit": {"sizes_of_spin_moments_μB": {"Mn": {"from": 2.27, "to": 2.58}, "C": 0.26}}, "without_it_on_the_same_k_points": {"sizes_of_spin_moments_μB": {"Mn": {"from": 2.27, "to": 2.58}, "C": 0.26}}, "list_of_orders": [{"order": "the ground state's order (spins opposed in none of the Mn1–Mn2 pairs at 2.73 Å, all of the Mn1–Mn1 pairs at 3.69 Å and none of the Mn2–Mn2 pairs at 4.43 Å)", "energy_meV_per_magnetic_atom": -3.3}, {"order": "parallel spins", "energy_meV_per_magnetic_atom": 0}, {"order": "spins opposed in none of the Mn1–Mn2 pairs at 2.73 Å, none of the Mn1–Mn1 pairs at 3.69 Å and all of the Mn2–Mn2 pairs at 4.43 Å", "energy_meV_per_magnetic_atom": 7.8}, {"order": "spins opposed in all of the Mn1–Mn2 pairs at 2.73 Å, all of the Mn1–Mn1 pairs at 3.69 Å and none of the Mn2–Mn2 pairs at 4.43 Å", "energy_meV_per_magnetic_atom": 28}]}, "ground_state": {"method": "r²SCAN", "program": "dft", "energy_above_hull_meV_per_atom": 158}, "notes_on_the_results": {"notes": ["By their coarse meshes of k-points, the list's energies can be several meV off.", "Spins are parallel out to 2.88 Å, and opposed in all of the Mn1–Mn1 pairs at 3.80 Å and in none of the Mn1–Mn2 pairs at 3.98 Å.", "This is the lowest state found from 25 collinear starts. The list's distances and energies, per Mn, are from rougher runs with fewer k-points, on the structure relaxed from parallel spins. With the two compared states relaxed and with the full k-points, this state lies 8.5 meV per Mn below parallel spins. The list leaves out further states, from +13.3 up."]}}